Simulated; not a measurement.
{"formula": "Y2Ni5Cu5", "space_group": "Pmmm", "property": "electric field gradients and quadrupole couplings", "method": {"name": "r²SCAN", "program": "our DFT code", "known_error": "In our tests on 74 crystals, 83 quadrupole couplings of various elements lay typically 10% from the measured ones, and within 25% four times in five, though small ones can be far off."}, "notes": ["The gradients are for atoms at rest. Vzz is the tensor's principal value of largest size. A coupling is the size of eQVzz/h, for the isotope's tabulated quadrupole moment Q (Stone, IAEA, INDC(NDS)-0833, 2021). A site's number counts its element's sites in the structure's order."], "caution": "Some of these results are doubtful; see the notes after them.", "values": {"sites": {"Y1": {"Vzz_1e21_V_per_m2": 8.27, "asymmetry": 0.08}, "Y2": {"Vzz_1e21_V_per_m2": 7.81, "asymmetry": 0.29}, "Ni1": {"Vzz_1e21_V_per_m2": -2.37, "asymmetry": 0.27, "isotope": "61Ni", "quadrupole_coupling_size_MHz": 9.29, "highest_NQR_line_MHz": 4.7}, "Ni2": {"Vzz_1e21_V_per_m2": 0.83, "asymmetry": 0.74, "isotope": "61Ni", "quadrupole_coupling_size_MHz": 3.26, "highest_NQR_line_MHz": 1.77}, "Ni3": {"Vzz_1e21_V_per_m2": -0.94, "asymmetry": 0.52, "isotope": "61Ni", "quadrupole_coupling_size_MHz": 3.68, "highest_NQR_line_MHz": 1.92}, "Cu1": {"Vzz_1e21_V_per_m2": 4.55, "asymmetry": 0.71, "Vzz_axis": "along b", "isotope": "63Cu", "quadrupole_coupling_size_MHz": 24.2, "highest_NQR_line_MHz": 13.1}, "Cu2": {"Vzz_1e21_V_per_m2": 4.5, "asymmetry": 0.88, "Vzz_axis": "at 62° to its shortest bond (to Ni)", "isotope": "63Cu", "quadrupole_coupling_size_MHz": 23.9, "highest_NQR_line_MHz": 13.4}}}, "structure": {"cell": {"a": 3.989, "b": 4.901, "c": 8.446}, "sites": [["Y", "1a", 0, 0, 0], ["Y", "1g", 0, 0.5, 0.5], ["Ni", "1d", 0.5, 0, 0.5], ["Ni", "2q", 0, 0, 0.3386], ["Ni", "2r", 0, 0.5, 0.1654], ["Cu", "1f", 0.5, 0.5, 0], ["Cu", "4v", 0.5, 0.2494, 0.2514]], "relaxed_in": "r²SCAN", "starting_structure": "a calculated one from the Open Quantum Materials Database"}, "ground_state": {"method": "r²SCAN", "program": "our DFT code", "energy_above_hull_meV_per_atom": 0, "magnetic_order": "none"}, "notes_on_the_results": {"notes": ["By Löwdin's projections, Cu1's d orbitals hold 9.73 electrons, and dxy + dx²−y² − (dxz + dyz)/2 − dz² is −0.03, with z along the axis of Vzz; Cu2's d orbitals hold 9.73 electrons, and dxy + dx²−y² − (dxz + dyz)/2 − dz² is −0.03, with z along the axis of Vzz. These counts move charge from anions to cations, so they compare only between sites with like neighbours, and to about 0.03 electron. A positive imbalance makes Vzz more positive, but uneven p orbitals, which aren't counted, often outweigh it.", "The gradient at Ni1, Ni2 and Ni3 is less sure than the known error says. In our repeats of gradients over 0.3 × 10²¹ V/m² that passed our other checks, our DFT code's and VASP's sizes differed by over a quarter at 17 of 48 sites of Ni and 12 of 44 of Ir, against 4% of all others.", "At Y1, Y2, Ni1, Ni2 and Ni3, a coarser mesh of k-points may change the gradient by up to a quarter, or by 0.04 × 10²¹ V/m² where it is small.", "Where the asymmetry is near 1, Vzz's sign and axis say little."]}, "run_times": {"this_property": ["Our DFT code, r²SCAN single point with electric field gradients (12 atoms, 1,188 k-points): 31 s on 16 vCPUs (AMD EPYC).", "Our DFT code, r²SCAN single point with electric field gradients (12 atoms, 504 k-points): 55 s on 4 vCPUs (AMD EPYC).", "Our DFT code, r²SCAN single point (12 atoms, 504 k-points): 73 s on 4 vCPUs (AMD EPYC).", "Together these used 17 vCPU-minutes."]}}